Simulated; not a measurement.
{"formula": "TlBaMnCl5", "space_group": "C2/c", "property": "band gap", "method": {"name": "HSE06, without phonons or spin–orbit coupling, but for the values that name the coupling", "program": "dft", "known_error": "In our tests on 44 magnetic insulators of 3d metals, HSE06 missed the measured gap, mostly an edge of absorption, by 0.7 eV on average, and was usually too wide."}, "notes": ["HSE06's band edges were sought on its k-mesh, at points where the ground state's bands lie at or near their edges, and where its own levels pointed to a narrower gap. So a place that symmetry doesn't fix is usually taken from those bands, and is only rough.", "Excitations within a partly filled d shell can absorb light far below this gap.", "That is with the moments along c, and is only an estimate, since a magnet's band edges may be other states in the two methods.", "Coordinates of k are in the reciprocal axes of the conventional cell.", "The remaining notes are on the crystal's structure and ground state.", "r²SCAN+U+rVV10 can choose the wrong magnetic order, or give one to a crystal that really has none."], "caution": "The crystal's structure or ground state is in some doubt; see the notes after the results.", "structure": {"cell": {"a": 8.999, "b": 12.685, "c": 9.956, "beta": 109.08}, "sites": [["Tl", "4e", 0, 0.3605, 0.25], ["Ba", "4a", 0, 0, 0], ["Mn", "4e", 0, 0.6808, 0.25], ["Cl", "4e", 0, 0.1244, 0.25], ["Cl", "8f", 0.1435, 0.2052, 0.6486], ["Cl", "8f", 0.1559, 0.4243, 0.9429]], "relaxed_in": "r²SCAN+U+rVV10 (U = 1.7 eV on Mn)", "starting_structure": "a calculated one from the Alexandria database"}, "values": {"band_gap_eV": 5.37, "gap_type": "indirect", "valence_top_at": "near k = (0.54, 0, 0.17)", "conduction_bottom_at": "near k = (0.32, 0, −0.37)", "least_direct_gap_eV": 5.4, "least_direct_gap_at": "zone-boundary point k = (0.5, 0.5, −0.5)", "band_gap_with_spin_orbit_eV": 5.04, "sizes_of_the_largest_moments_within_atomic_spheres_μB": {"Mn": 4.36}}, "ground_state": {"method": "r²SCAN+U+rVV10", "program": "dft", "energy_above_hull_meV_per_atom": 138, "band_gap_eV": 4.64, "band_gap_with_spin_orbit_eV": 4.31, "magnetic_order": "antiferromagnetic", "kind_of_order_is_decided_in_this_method": false}, "notes_on_the_results": {"notes": ["At their nearest, the two edges' k-points lie 0.29 Å⁻¹ apart.", "The gap with spin–orbit coupling is HSE06's, less the 0.33 eV that the coupling takes from the gap in r²SCAN+U+rVV10 on this structure.", "The remaining notes are on the crystal's structure and ground state.", "The magnetic order is undecided, since the lowest states are too close to rank with confidence.", "The gap depends on the order: in r²SCAN+U+rVV10 and on the same k-points, another state, with a net moment of 5.0 μB per formula unit, has a gap that is 0.06 eV narrower."]}, "run_times": {"this_property": ["HSE06 single point with band energies (16 atoms, 12 k-points, bands at 7 k-points, spin-polarised): 90 s on 16 vCPUs (Intel Xeon)."]}}